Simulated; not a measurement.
{"formula": "LaYAsTe", "space_group": "R3m", "property": "Bader charges", "method": {"name": "r²SCAN+rVV10, with Bader's analysis of the density", "program": "our DFT code", "known_error": "In our tests on over 100 crystals, our DFT code's and VASP's mean charges of an element differed by 0.01 e in the median, and by about 0.3 e at most, in perchlorates, where our DFT code's match a calculation with all the electrons."}, "notes": ["A Bader charge is not an oxidation state: in a salt it's usually smaller, and in an alloy it also counts how the atoms share the space.", "Our own script averages the atoms' charges, and gives any maximum of the density on a bond between two like atoms of a non-metal or metalloid to those atoms.", "Electrons between the atoms, as in an electride, count as an atom's unless the density has a maximum there.", "The values leave out spin–orbit coupling."], "structure": {"cell": {"a": 4.297, "c": 21.761}, "sites": [["La", "3a", 0, 0, 0], ["Y", "3a", 0, 0, 0.4808], ["As", "3a", 0, 0, 0.7457], ["Te", "3a", 0, 0, 0.2354]], "relaxed_in": "r²SCAN+rVV10", "starting_structure": "a calculated one from the Alexandria database"}, "values": {"mean_charges_e": {"La": 1.55, "Y": 1.76, "As": -1.91, "Te": -1.4}, "mean_basin_volumes_Å3": {"La": 23.6, "Y": 16.6, "As": 34.7, "Te": 41.1}}, "ground_state": {"method": "r²SCAN+rVV10", "program": "our DFT code", "energy_above_hull_meV_per_atom": 13, "magnetic_order": "none"}, "run_times": {"this_property": ["Our DFT code, r²SCAN+rVV10 single point with Bader charges (4 atoms, 2,048 k-points): 35 s on 4 vCPUs (AMD EPYC)."]}}